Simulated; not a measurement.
{"formula": "RbCaH2F", "space_group": "P4/mmm", "property": "band gap", "method": {"name": "HSE06, without phonons or spin–orbit coupling, but for the values that name the coupling", "program": "dft"}, "values": {"band_gap_eV": 4.24, "gap_type": "direct", "valence_top_at": "M", "conduction_bottom_at": "M", "least_direct_gap_eV": 4.24, "band_gap_with_spin_orbit_eV": 4.24}, "structure": {"cell": {"a": 4.493, "c": 4.463}, "sites": [["Rb", "1a", 0, 0, 0], ["Ca", "1d", 0.5, 0.5, 0.5], ["H", "2e", 0, 0.5, 0.5], ["F", "1c", 0.5, 0.5, 0]], "relaxed_in": "r²SCAN", "starting_structure": "a calculated one from the Alexandria database"}, "ground_state": {"method": "r²SCAN", "program": "dft", "energy_above_hull_meV_per_atom": 7, "band_gap_eV": 3.56, "magnetic_order": "none"}, "notes_on_the_results": {"notes": ["Spin–orbit coupling doesn't change the gap in r²SCAN on this structure, and so is taken not to change HSE06's."], "on_the_method": {"known_error": "In our tests on ten ionic halides to which it gave 4 to 6 eV, HSE06 was 1.1 to 2.6 eV narrower than the measured band gap."}}, "run_times": {"this_property": ["HSE06 single point with band energies (5 atoms, 54 k-points, bands at 3 k-points): 7 s on 16 vCPUs (Intel Xeon).", "r²SCAN+SOC single point with band energies (5 atoms, 5×5×5 k-mesh, with a search for the band edges over many further k-points): 7 s on 16 vCPUs (Intel Xeon).", "Together these used 3.7 vCPU-minutes.", "Of these, the runs added for a study of the band edges with spin–orbit coupling (methods run: r²SCAN+SOC) used 1.9 vCPU-minutes.", "A calculation may also rest on runs that weren't added for it."]}}